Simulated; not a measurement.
{"formula": "HfZr2Ru3", "space_group": "P4/mmm", "property": "relaxed structure and formation energy", "method": {"name": "r²SCAN", "program": "dft", "known_error": "On alloys and other crystals with few anions or none in our tests, it missed measured formation enthalpies by 0.05 eV per atom and volumes by 1.5% on average. Its competing phases and elements may have used any of our builds. Put on one zero, their energies agreed within 0.13 meV per atom in nine of ten, but about one magnetic run in fifty ended in another state."}, "notes": ["A learned potential took the relaxation's first steps, and DFT finished it. No distortion of lower symmetry was looked for, except any that an order of spins or orbitals brings, so the crystal may be unstable against one.", "The values with spin–orbit coupling rest on a further run, with no atom moved. All the others leave it out.", "The hull is built from a list of measured and predicted phases of these elements, in the same method. Most of those were relaxed by a learned potential and then loosely by DFT, which in a few left the potential's cell as it was.", "In our tests the cohesive energies of 22 transition metals missed by 0.4 eV per atom on average, and a compound carries its elements' errors in proportion.", "The states at the Fermi level are averaged over about 0.1 eV.", "A label such as Ru1 counts that element's sites, in the structure's order.", "The formation energy is relative to hcp Hf, ω-Zr (lower in r²SCAN than its usual form) and hcp Ru."], "caution": "Some of these results are doubtful; see the notes after them.", "structure": {"cell": {"a": 3.25, "c": 9.747}, "sites": [["Hf", "1a", 0, 0, 0], ["Zr", "2g", 0, 0, 0.3327], ["Ru", "1d", 0.5, 0.5, 0.5], ["Ru", "2h", 0.5, 0.5, 0.1646]], "relaxed_in": "r²SCAN", "before_relaxation": {"source": "a calculated one from the Alexandria database", "space_group": "P4/mmm", "cell": {"a": 3.257, "c": 9.848}, "sites": [["Hf", "1a", 0, 0, 0], ["Zr", "2g", 0, 0, 0.3325], ["Ru", "1d", 0.5, 0.5, 0.5], ["Ru", "2h", 0.5, 0.5, 0.1636]]}}, "values": {"formation_energy_eV_per_atom": -0.766, "energy_above_hull_meV_per_atom": 1, "cohesive_energy_eV_per_atom": 6.87, "band_gap_eV": 0.0, "states_at_fermi_level_per_eV_per_atom": 0.22, "unenhanced_sommerfeld_coefficient_mJ_per_K2_per_mol_of_atoms": 0.53, "density_g_per_cm3": 10.71, "volume_Å3_per_atom": 17.16, "magnetic_order": "none", "formation_energy_with_spin_orbit_eV_per_atom": -0.769, "band_gap_with_spin_orbit_eV": 0.0, "states_at_fermi_level_with_spin_orbit_per_eV_per_atom": 0.22, "dimensions_of_bonding": 3, "is_polar": false, "nearest_neighbours_Å": {"Hf–Ru": 2.8, "Zr–Ru": 2.82}, "neighbours": {"Hf": "8 Ru at 2.80 Å, 2 Zr at 3.24 Å and 4 Hf at 3.25 Å", "Zr": "8 Ru at 2.82 Å, 1 Hf at 3.24 Å and 5 Zr (4 at 3.25 and 1 at 3.26 Å)", "Ru1": "8 Zr at 2.82 Å and 6 Ru (4 at 3.25 and 2 at 3.27 Å)", "Ru2": "4 Hf at 2.80 Å, 4 Zr at 2.82 Å and 6 Ru (1 at 3.21, 4 at 3.25 and 1 at 3.27 Å)"}, "lowest_mixture_of_other_formulas": [{"formula": "HfZrRu2", "space_group": "Fm-3m", "share_of_atoms": 0.667, "formation_energy_eV_per_atom": -0.79, "structure_is_from": "the Materials Project"}, {"formula": "ZrRu", "space_group": "Pm-3m", "share_of_atoms": 0.333, "formation_energy_eV_per_atom": -0.72, "structure_is_from": "the Materials Project"}], "energy_above_that_mixture_meV_per_atom": 1}, "notes_on_the_results": {"notes": ["Another structure of this formula, one built by analogy with a form of Sc₂HfRu₃, in space group P-3m1, lies 1 meV per atom below the crystal, which counts as a tie, and has nearly the same volume.", "No lower state came from starting with parallel spins.", "Its electrons could fill whole bands, but these overlap the next by at least 1.42 eV."]}, "run_times": {"relaxation_and_ground_state": ["The learned potential PET-MAD, first guess at the structure, which DFT may not use (6 atoms): 13 s on 4 vCPUs (AMD EPYC).", "r²SCAN single point, 5 runs (6 atoms): from 8 s (100 k-points, spin-polarised) to 13 s (864 k-points) on 4 vCPUs (AMD EPYC), summing to 51 s.", "r²SCAN relaxation (6 atoms, 384 k-points, 6 steps): 17 s on 4 vCPUs (AMD EPYC).", "r²SCAN relaxation (6 atoms, 864 k-points, 5 steps): 11 s on 16 vCPUs (AMD EPYC).", "r²SCAN single point with band energies (6 atoms, 432 k-points, bands at 205 k-points): 18 s on 4 vCPUs (AMD EPYC).", "r²SCAN single point with density of states (6 atoms, 243 k-points, 1,944-point k-mesh for the density of states): 11 s on 4 vCPUs (AMD EPYC).", "r²SCAN+SOC single point with density of states (6 atoms, 243 k-points, 1,944-point k-mesh for the density of states): 16 s on 16 vCPUs (AMD EPYC).", "Together these used 15 vCPU-minutes."]}}